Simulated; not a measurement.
{"film": "amorphous In–Ga–Zn oxide (In:Ga:Zn = 4:2:3)", "defect": "one H in an oxygen vacancy", "method": "Plane-wave PAW DFT in VASP 6.6.1, with the potentials In_d, Ga_d_GW, Zn, O and H, at 450 eV, in a periodic amorphous cell of about 72 metal atoms, made self-consistent at the one k-point (¼, ¼, ¼). Each run begins with a rough one in PBEsol, which in a charged cell gives a BRMIX warning, as it starts from neutral atoms. Every run is a single point at a structure that r²SCAN relaxed in our DFT code, in a cell that a learned potential had quenched. A defect's structure is a minimum from a search about one site. It needn't be the lowest there, nor its charge the stable one. The cell has one defect for about 100 O, and a uniform background cancels any charge. Its O are matched to the perfect film's by the least movement, which also names any vacant site, and a distance from the defect is from the nearest of that site and its H. r²SCAN and LAK are meta-GGAs, and HSE06 is a screened hybrid. A shift is a core electron's binding energy, as XPS sees it, less its element's mean in the perfect cell. An initial-state shift has no hole, and is that of the depth of r²SCAN's 1s level, for the metals too. A shift with the hole comes from the cost in total energy of taking an electron from one atom's O 1s, In 3d, Ga 2p or Zn 2p shell and out of the cell, while the valence electrons relax, without spin, and the atoms and the other core electrons are held. That cost less the 1s level's depth is set against its mean over eight O, or two atoms of that metal, drawn at random from the perfect cell, and the difference is added to the initial-state shift. A defect's cell is aligned with the perfect one on the levels of the half of the atoms that lie furthest from the defect. The atoms described are any hydroxyl's O, the nearest metal to any H on metal and, where electrons are trapped, the nearby metal or pair of metals whose spheres gain most s electrons in r²SCAN. Beside an H, those must also match the metals that hold the electrons in our DFT code. If that leaves no O or no metal, the most changed one is added, which is that within 4 Å whose 1s level the defect moves most, up or down. In, Ga and Zn count as bonded to O within 2.65, 2.35 and 2.5 Å, and to H within 2.45, 2.2 and 2.25, and H to O within 1.3.", "film's_making": "The film is modelled by 6 cubic, periodic and stoichiometric cells of 168 atoms, with no surface and no hydrogen of their own. A learned potential cooled each from a melt, at 10 K/ps from 1,900 to 700 K, at no pressure. 2 more of this film's cells were dropped for beginning to crystallise. r²SCAN relaxed the cells to zero pressure, though a cube keeps a shear stress of about 1 GPa, and aged them: it put a vacancy (neutral, and +2) or a proton at each O, or a hydride beside each metal atom, relaxed, undid that and relaxed again, and kept any form that was over 0.04 eV lower with no O–O or metal–metal bond. A wider search can still find lower ones. A sputtered or ALD film isn't made so, and its structure may differ.", "known_errors": "An initial-state shift can have the wrong sign beside a defect: in our first 450 or so defects, r²SCAN's hole added 0.4 to 1.0 eV at a hydroxyl, and took 0.3 to 1.0 eV from a metal with trapped electrons, 0.2 ± 0.1 from a hydride's metal and 0.1 ± 0.2 from an O beside a vacancy. Beside a charged defect that was alone, with no free carriers, the shifts would be roughly 0.2 eV higher for each positive charge and lower for each negative one, which can be 100% of them, and that isn't added. The few drawn atoms leave the zero of the shifts with a hole unsure by about 0.04 eV, or 8% of a shift of 0.5 eV. In five defects' cells, a cutoff of 600 eV or four k-points moved r²SCAN's shifts by at most 0.01 eV, or 2% of their mean size. Between gases, such shifts were within about 5% of those of PySCF with all electrons, though each metal had only two or three gases. No larger cell was tried, and no second code has repeated a film.", "lab_check": "Against hydroxyls' measured O 1s shifts in eight crystalline hydroxides and oxyhydroxides, r²SCAN's were 14% (0.16 eV) off on average, mostly too small, which passes our bar of 25%. LAK's and HSE06's were 12% off. In amorphous InGaZnO₄, ZnGa₂O₄ and ZnAl₂O₄, seven separations of O 1s from a metal's line, less the same in that metal's own oxide, were 92% (0.23 eV) off in r²SCAN, which misses that bar, though the sources themselves scatter by 0.1 to 0.3 eV. The shifts of metal–metal bonds in GaSe and InSe had the right sign and were 33% too small, but are too few for a test. No shift at a vacancy or a hydride was checked.", "series": "XPS shifts: single H atoms in oxygen vacancies in amorphous In–Ga–Zn oxide (In:Ga:Zn = 4:2:3)", "cell": {"name": "cell 2, site 107, from a later search", "atoms_with_no_defect": "In32 Ga16 Zn24 O96", "side_Å": 12.93, "film's_density_g/cm³": 6.04}, "charge": "−1", "hydrogen_is": "H on metal", "metals_about_the_vacant_site_in_the_perfect_film": "InGaZn2", "atoms_within_4_Å_of_the_defect_or_described_below,_by_their_numbers_in_this_cell,_xyz_in_Å": "the vacant site: 1.54 -0.60 0.19; H 167: 0.00 0.00 0.00; Ga 42: 1.96 0.67 1.16; In 18: -0.89 -1.52 0.00; Zn 51: 2.52 -0.05 -1.39; Zn 71: 3.19 -1.60 0.44; O 114: 1.08 2.36 0.83; O 103: 1.09 0.37 2.82; O 149: -2.80 -0.52 -0.35; O 117: -1.07 -1.42 -2.29; O 125: -0.75 -1.77 2.18; In 17: 0.42 2.65 -1.24; O 109: -0.46 1.44 -2.67; O 127: 2.17 -2.39 2.66; O 75: 2.96 -3.36 -0.45; O 101: 2.40 1.91 -1.55; O 118: 4.28 -1.10 -1.34; In 24: -2.24 0.40 -2.24; Ga 40: 0.77 -1.35 3.22; O 151: -1.41 2.94 -0.16; O 99: 1.98 -0.79 -3.05; O 110: 3.66 1.48 1.61; Zn 59: -0.66 3.14 1.53; O 163: -0.47 -3.46 -0.65; O 122: 4.76 -1.52 1.61; Zn 56: -2.05 -0.53 3.12; Ga 33: 0.36 -1.54 -3.45; O 116: -2.99 0.90 2.25; Zn 63: 4.00 2.34 -0.19; In 0: 1.32 -4.24 -1.37", "about_this_form": ["Its H is bonded as at charge +1, and metals nearby trap the two further electrons. Except in Ga-rich films with no In, such forms nearly always lie over their site's form at +1 in HSE06, even with the Fermi level at the conduction edge."], "atoms": [{"line": "O 1s of atom 163", "is": "the most changed O within 4 Å", "neighbours_(and_how_many_O_each_metal_has)": "Ga at 1.97 Å (6 O), In at 2.09 Å (4 O), In at 2.09 Å (5 O)", "from_the_defect_Å": 3.55, "in_the_perfect_film": "Ga at 1.90 Å (4 O), In at 2.10 Å (5 O), In at 2.11 Å (5 O)", "moved_from_there_Å": 0.11, "initial-state_shift_in_r²SCAN_eV": -0.31, "of_which_the_change_from_the_perfect_film_eV": -0.33, "shift_with_the_hole_eV": {"r²SCAN": -0.37, "LAK": -0.34, "HSE06": -0.36}}, {"line": "In 3d of atom 18", "is": "the nearest metal to an H on metal", "neighbours": "O at 2.09, 2.19, 2.20 and 2.30 Å; H at 1.76 Å; nearest metal Ga at 3.18 Å", "from_the_defect_Å": 1.76, "in_the_perfect_film": "O at 2.10, 2.10, 2.11, 2.22 and 2.41 Å; nearest metal In at 3.29 Å", "moved_from_there_Å": 0.23, "initial-state_shift_in_r²SCAN_eV": 0.25, "of_which_the_change_from_the_perfect_film_eV": -0.38, "shift_with_the_hole_eV": {"r²SCAN": 0.1, "LAK": 0.08, "HSE06": 0.1}}, {"line": "Ga 2p of atom 42", "is": "a metal with a share of the trapped electrons", "neighbours": "O at 1.89, 1.93 and 1.94 Å; nearest metal Zn at 2.68 Å", "from_the_defect_Å": 1.66, "in_the_perfect_film": "O at 1.83, 1.85, 1.86 and 1.88 Å; nearest metal Zn at 3.05 Å", "moved_from_there_Å": 0.29, "s_electrons_gained_in_r²SCAN": 0.08, "initial-state_shift_in_r²SCAN_eV": 0.32, "of_which_the_change_from_the_perfect_film_eV": 0.02, "shift_with_the_hole_eV": {"r²SCAN": -0.21, "LAK": -0.21, "HSE06": -0.24}}], "other_atoms_within_4_Å": {"columns": "the atom (and its neighbours), its distance from the defect in Å, its initial-state shift in r²SCAN, and the change in that from the perfect film, in eV", "rows": ["Zn 51 (3 O, was 4 O) 1.94 0.82 0.74", "Zn 71 (3 O, was 5 O) 1.95 0.79 0.51", "O 114 (In2GaZn) 2.73 0.24 -0.23", "O 103 (InGa2) 2.84 0.18 -0.23", "O 149 (In4) 2.87 -0.03 -0.03", "O 117 (In2Ga2, was In2Ga) 2.90 -0.32 -0.03", "O 125 (In2GaZn) 2.90 0.40 -0.25", "In 17 (5 O) 2.95 0.15 0.02", "O 109 (In3) 3.07 -0.07 0.18", "O 127 (Ga2Zn, was Ga2Zn2) 3.12 0.64 -0.15", "O 75 (In3Zn) 3.17 0.07 -0.08", "O 101 (In2Zn2) 3.18 0.16 -0.02", "O 118 (InGaZn2) 3.18 -0.16 -0.05", "In 24 (5 O) 3.19 -0.10 0.00", "Ga 40 (4 O) 3.21 0.11 -0.15", "O 151 (InGaZn) 3.27 -0.08 -0.12", "O 99 (InGaZn) 3.28 -0.28 0.22", "O 110 (GaZn3) 3.30 0.26 -0.22", "Zn 59 (4 O) 3.55 0.22 -0.09", "O 122 (Zn4) 3.64 0.12 -0.03", "Zn 56 (4 O) 3.77 -0.07 -0.01", "Ga 33 (4 O) 3.80 -0.20 0.16", "O 116 (InGaZn) 3.85 -0.20 0.01", "Zn 63 (5 O) 3.86 0.26 0.16", "In 0 (5 O) 3.97 0.19 0.02"]}, "initial-state_shifts_in_r²SCAN_of_the_cell's_95_O": {"mean_change_from_the_perfect_film_of_the_16_within_4_Å_eV": -0.09, "greatest_eV": {"here": 0.7, "at_the_same_sites_in_the_perfect_film": 0.79}, "number_over_+0.8_eV": {"here": 0, "at_the_same_sites_in_the_perfect_film": 0}}, "rough_addition_to_the_shifts_beside_the_defect_if_it_were_alone,_with_no_background_or_free_carriers,_as_a_point_charge_in_the_film's_calculated_static_permittivity_eV": -0.2, "mean_seconds_for_one_hole_on_16_vCPUs,_with_the_last_two_starting_from_r²SCAN's_orbitals": {"the start in PBEsol": 254, "r²SCAN": 401, "LAK": 532, "HSE06": 2832}, "run_times": ["r²SCAN ground state, with core levels and field gradients, in VASP, 2 runs (168 atoms): 508 to 518 s each on 16 vCPUs (AMD EPYC, Intel Xeon).", "single points with a core hole in r²SCAN, then LAK, then HSE06, in VASP, 3 runs (168 atoms): 3,108 to 4,707 s each on 16 vCPUs (AMD EPYC, Intel Xeon).", "LAK ground state, with core levels and field gradients, in VASP (168 atoms): 626 s on 16 vCPUs (Intel Xeon).", "HSE06 ground state, with core levels and field gradients, in VASP (168 atoms): 3,138 s on 16 vCPUs (AMD EPYC)."]}